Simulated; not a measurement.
{"formula": "CdSiP2", "space_group": "I-42d", "property": "point defect", "of": {"defect": "Cd on P's site"}, "method": {"name": "r²SCAN supercell at one k-point, searched from several starting structures in PBEsol, corrected for its size, and set against HSE06's band edges, with the energies of the states that are stable or nearly so from a larger supercell of 96 atoms", "program": "VASP 6.6.1, with our DFT code for the band edges and the permittivity, and pydefect 0.10.1 for the correction", "known_error": "This sort of defect wasn't checked systematically, but donors' levels deeper than 0.1 eV were 0.4 eV from measured ones on average, and anion vacancies' 0.6 eV; formation energies were 0.5 eV off for Schottky and Frenkel pairs, nearly all in halides, and a like calculation of neutral oxygen vacancies was 0.8 eV off; those tests had no larger supercell."}, "notes": ["Charges from +3 to −3 were calculated, in a supercell of 48 atoms whose images lie 10.4 Å apart. There, at one mean-value k-point, away from Γ, VASP relaxed 38 defect structures with PBEsol, and then, with r²SCAN, the best at each charge that the defect held. A relaxation stops, often at its first step in the second functional, once it is predicted to gain under 4 meV more in the first or 8 meV in the second, and that gain is counted. One that runs out of steps may have up to 50 meV left. The size correction (after Kumagai and Oba) uses a static permittivity of 11.8 to 12.3 by axis.", "The remaining notes are on the crystal's structure and ground state.", "The gap in r²SCAN is typically 20 to 30% too narrow, by our tests."], "caution": "Some of these results are doubtful; see the notes after them.", "values": {"host_band_gap_eV": 2.01, "stable_charges": null, "transition_levels": [{"charges": "+2/+1", "above_valence_band_eV": 0.34, "below_conduction_band_eV": 1.67}, {"charges": "+1/0", "above_valence_band_eV": null, "below_conduction_band_eV": null}, {"charges": "0/-1", "above_valence_band_eV": null, "below_conduction_band_eV": null}], "formation_energy_with_fermi_level_at_valence_band_top_eV": {"+2": 0.75, "+1": 1.09, "0": null, "-1": 3.92, "-2": 6.36}, "formation_energy_with_fermi_level_in_mid_gap_eV": null, "growth_for_these_energies": {"favours_the_defect": "most", "chemical_potentials_from_elements_at_0_K_eV": {"Cd": 0.0, "P": -0.58}, "in_equilibrium_with": ["elemental Cd", "elemental Si"]}, "opposite_growth": {"chemical_potentials_from_elements_at_0_K_eV": {"Cd": -0.69, "P": -0.01}, "in_equilibrium_with": ["solid CdP₄ from the Materials Project", "solid SiP₂ from the Materials Project"], "adds_to_formation_energy_eV": 1.26}, "unpaired_electrons": {"+2": 1, "+1": 0, "0": 1, "-1": 0}}, "structure": {"cell": {"a": 5.694, "c": 10.482}, "sites": [["Cd", "4a", 0, 0, 0], ["Si", "4b", 0, 0, 0.5], ["P", "8d", 0.2962, 0.25, 0.125]], "relaxed_in": "r²SCAN", "starting_structure": "a calculated one from the Open Quantum Materials Database"}, "ground_state": {"method": "r²SCAN", "program": "our DFT code", "energy_above_hull_meV_per_atom": 0, "magnetic_order": "none"}, "notes_on_the_results": {"notes": ["Aligned by the mean electrostatic potential, HSE06's valence-band top lies 0.30 eV below r²SCAN's, and its conduction-band bottom 0.10 eV above r²SCAN's, whose gap is 1.61 eV with the supercell's settings. Unless it is said below, a deep level stays put while those edges move, so its depth changes by that edge's shift.", "With r²SCAN, VASP also relaxed the states that are stable or nearly so in a larger supercell, of 96 atoms whose images lie 13.2 Å apart, and corrected them likewise. That changed their energies by +0.07 eV at +3, +0.12 eV at +2, +0.14 eV at +1, +0.07 eV at 0, +0.09 eV at 0 with the electron trapped and −0.05 eV at −1. The results include those changes, while the structures, the relaxation that follows a capture and any other state's energy are the first cell's. Counting from the valence-band top, the first cell alone gave (+3/+2) at 0.01 eV; (+2/+1) at 0.32 eV; (+1/0) at 1.28 eV; (0/−1) unsettled at 1.74 eV. Not all of that is settled. A still larger cell might move the formation energy by up to as much again, either way.", "The charges' crossing (+1/−1) lies 1.41 eV above the valence-band top. It isn't clear whether one of its orbitals shifts with a band edge from r²SCAN to HSE06, which leaves its level (+3/+2) unsettled.", "At a charge of −1, it has 2 Si at 2.42 Å and 2 Cd at 2.68 to 2.71 Å, where P had 2 Si at 2.26 Å and 2 Cd at 2.57 Å. At a charge of +1, it has 2 Si at 2.46 Å and 2 Cd at 2.99 to 3.07 Å, where P had 2 Si at 2.26 Å and 2 Cd at 2.57 Å. At a charge of +2, with one unpaired electron and 69% of the atoms' spin on one Cd, two Si and four P, it has 2 Si at 2.53 Å and 2 Cd at 3.00 to 3.04 Å, where P had 2 Si at 2.26 Å and 2 Cd at 2.57 Å. At a charge of +3, it has 2 Si at 2.63 to 2.66 Å and 2 Cd at 3.01 Å, where P had 2 Si at 2.26 Å and 2 Cd at 2.57 Å. At a charge of 0 the defect has the localised electron. 20% of its orbital is on one Cd, with 16% on another Cd, 8% on one P and 6% on one Si nearby. The first Cd's 2 bonds to Si, of 2.46 Å, hardly change.", "The following capture's numbers are only for information, and aren't settled, since the energy of one of its two charges isn't. At a charge of 0 the defect can capture a hole from the valence-band top, which frees 1.23 eV. The atoms then move, by 3.0 amu^½ Å in mass-weighted distance, and give 0.24 eV to phonons, so the emission peaks at 1.00 eV. Of that relaxation, 0.05 eV is the correction for the cell's size, mostly for the ions' polarisation beyond it. The motion and its forces are only those within the cell. By the forces that set off that motion, the phonons' mean energy is 28 meV, and so the Huang–Rhys factor is 8.5. That makes the band 0.19 eV wide at half its height in the cold, and 0.27 eV at 300 K. The two states' parabolas cross 1.1 eV up, which is the classical barrier to capture without light. Any error in HSE06's gap passes into these energies.", "The energy at a charge of +3 turns on whether one of its orbitals shifts with a band edge from r²SCAN to HSE06, so neither that nor its levels are settled. At a charge of 0 the electron is loosely trapped. In our tests such ones came out up to 1.1 eV deeper than in HSE06, so that charge's energy and levels aren't settled. That charge may be the lowest in mid-gap, so the energy there isn't settled. Whether a charge more positive than +2 is stable isn't known, since that turns on an energy that this method can't give.", "These numbers aren't settled, and are only for information. The charges that came out stable are +3, +2, +1, 0 and −1. With the Fermi level at the valence-band top, the formation energy came out at 0.69 eV at a charge of +3 and 2.33 eV at 0. A localised carrier's energy is from an orbital of the distorted cell without it, and moves with its band edge from r²SCAN to HSE06. Counted from the valence-band top, the runs put the level (+3/+2) at 0.07 eV, the level (+1/0) at 1.23 eV and the level (0/−1) at 1.59 eV. In mid-gap the formation energy came out at 2.10 eV.", "With the Fermi level at the valence-band top, the formation energy is 9.34 eV at a charge of −3. By these runs that charge is never stable, and in a larger cell the defect may not keep it.", "No charge more positive than +3 was calculated, though it may reach one, so a level may be missing, and the formation energy too high. Only the nearest neighbours are listed, so longer bonds may be left out."]}, "run_times": {"this_property": ["Our DFT code, r²SCAN single point (8 atoms, 75 k-points): 7 s on 4 vCPUs (AMD EPYC).", "Our DFT code, HSE06 single point with band energies (8 atoms, 75 k-points, bands at 3 k-points): 36 s on 16 vCPUs (AMD EPYC).", "Our DFT code, r²SCAN single point with band energies (8 atoms, 5×5×5 k-mesh, bands at 4 k-points): 8 s on 4 vCPUs (AMD EPYC).", "Our DFT code, r²SCAN DFPT Γ-point phonons, permittivity and Born charges with their ground state (8 atoms, 5×5×5 k-mesh, further k-points of its own for the field's response): 20 s on 16 vCPUs (AMD EPYC).", "pydefect, finite-size charge corrections, 50 runs: 2 to 3 s each on 4 vCPUs, summing to 1.8 min.", "Its runs, timed or not, include those on the perfect crystal, and any on an element, but not those behind its hull of competing phases."]}}